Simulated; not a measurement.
{"series": "XPS lines: the passivants of one O vacancy (at O132, a vacancy of O) in a stack of amorphous HfO₂ on monolayer WSe₂, by the passivant", "what_changes": "the passivant. The atom with the hole differs too, as each member says", "about": "These values are gathered from the members' own records, and the series may have further members that aren't given here. A pair of members is compared in the methods that have both. The methods disagree on it if two put it in opposite orders, each by more than any stated margin, and it's otherwise too close to tell if one is within that margin. Signs are counted likewise. A percentage is null where the mean size is within the margin. Agreement between methods doesn't show that they're right.", "quantities": [{"quantity": "the change that the defect makes in an atom's Hf 4f binding energy, in eV, with the defect in charge +1", "methods_and_checks": ["XPS binding energies by ΔSCF in VASP 6.6.1, with plane waves to 420 eV and PAW potentials, in the screened hybrid HSE06, the meta-GGA r²SCAN and the GGA PBEsol, each self-consistent. A binding energy is the total energy with one core electron taken from one atom, less the ground state's, with the atoms held. The valence electrons relax about the hole. The hole is spherical and has no spin, and the other core electrons are frozen, so there are no multiplets, spin–orbit splittings, satellites or widths. The structures were relaxed beforehand in our DFT code's HSE06 with D3(BJ). The runs have the one k-point (¼, ¼, ¼). The electron leaves the cell, and the hole's periodic images are removed by this study's own solution of Komsa and Pasquarello's model, with the layers' calculated optical permittivities. That leaves a lone hole at its nearest interface, with the thick layer on each side going on for ever, and with any layer of under 8.5 Å between them as it is. No layer has free carriers. That model has 0.9 Å of vacuum on each side of the monolayer, which best fitted the calculated potential about holes in such stacks. The defect has the lowest form that a search found near its site, from starts that were built by rule or proposed by learned potentials. It's named as it was built, and its bonds show what it became. Only a few of the added and near atoms have a hole. Most near ones were picked for a bond to an added atom or for the largest change of their potential in our DFT code, so they aren't typical. Each charge has the spin that a search for lower electronic states found in our DFT code, and keeps it with the hole. Of the charges that stayed at the defect, those given are up to three that HSE06 has lowest as the Fermi level crosses the gap of monolayer WSe₂, with the one at its top, and the neutral one of a bare O vacancy. None under −4 was tried, and those over +4 only for some impurities and added protons. The defect's own images are removed by that model too, with static permittivities, and its cell is lined up with the clean stack at the far atoms. Each binding energy is calculated as a difference from the same line in a gas. A shift uses no measured value. The valence edge of monolayer WSe₂ is the lone sheet's, at the layer's middle in the clean stack, in each functional's own bands, and a crystal's includes spin–orbit coupling. Its distance from this cell's last filled level is our DFT code's, with r²SCAN's for PBEsol. A measurement from the Fermi level is higher by that level's height over the edge. Against measurements, this study's HSE06 values (r²SCAN's at metals) were off on average by 0.32 eV (28.4%) in 55 shifts of atoms at interfaces or defects (with the right sign in 50 of the 51 of 0.3 eV or more), 0.33 eV (12.1%) in 16 shifts between layers (with the right sign in 16 of the 16 of 0.3 eV or more) and 0.42 eV (42% of a typical shift of 1 eV) in 38 lines counted from another element's or from a metal's Fermi level. Our marks are 25% with nine right signs in ten for each of the first two groups, and 0.5 eV for the third. By those, the first misses. Without GeO₂'s values, whose miss led us to change Ge's PAW file, the first group was 0.29 eV (26.6%) off, and the first misses. 49 more measured values have no calculated one. A measured peak's assignment to a bonding is itself often inferred, and some were measured on another shell, as Ga's and Ge's 3d. As a test of the frozen core, HSE06's shifts between gas molecules were set against all-electron ΔSCF in PySCF: Hf 4f was, on average over 3 shifts, 0.29 eV (21%) too large. Each value is one atom's, in one small model, and atoms of one bonding differ by a few tenths of an eV in a glass. The core is frozen but for the hole."], "members": [{"member": "a vacancy of O, with F (built at O132), 0.5 Å into the amorphous HfO₂ from interface 1: Hf73, 3.3 Å from the defect's centre, with bonds to six O", "note": "With the defect in charge +1, the vacancy has moved or spread from the site that is named; O197 lies 1.6 Å from its own site in the clean stack; F211 lies 1.6 Å from the site of O132, on which it was put; 16 bonds beyond the defect's own atoms have formed or broken, so the changes include a rearrangement of the stack.", "HSE06": 0.05, "r²SCAN": 0.05, "PBEsol": 0.06}, {"member": "a vacancy of O, with H (built at O132), 1.9 Å into the amorphous HfO₂ from interface 1: Hf73, bonded to the added H, with bonds to five O and one H", "HSE06": 0.4, "r²SCAN": 0.38, "PBEsol": 0.35}, {"member": "a vacancy of O, with H (built at O132), 1.9 Å into the amorphous HfO₂ from interface 1: Hf94, bonded to the added H, with bonds to four O, one H and one Se", "HSE06": 0.35, "r²SCAN": 0.31, "PBEsol": 0.27}], "agreement": {"margin": 0.1, "all methods": {"on_each_member's_sign": {"agree": 2, "disagree": 0, "too_close_to_tell": 1}, "on_each_pair's_order": {"agree": 2, "disagree": 0, "too_close_to_tell": 1}}, "r²SCAN against HSE06": {"on_each_member's_sign": {"agree": 2, "disagree": 0, "too_close_to_tell": 1}, "on_each_pair's_order": {"agree": 2, "disagree": 0, "too_close_to_tell": 1}, "mean_difference": -0.02, "mean_absolute_difference_as_percent_of_the_mean_size": 7.5, "mean_absolute_difference_in_changes_between_members_as_percent_of_their_mean_size": 11.4}, "PBEsol against HSE06": {"on_each_member's_sign": {"agree": 2, "disagree": 0, "too_close_to_tell": 1}, "on_each_pair's_order": {"agree": 2, "disagree": 0, "too_close_to_tell": 1}, "mean_difference": -0.04, "mean_absolute_difference_as_percent_of_the_mean_size": 17.5, "mean_absolute_difference_in_changes_between_members_as_percent_of_their_mean_size": 25.7}}}, {"quantity": "the change that the defect makes in an atom's O 1s binding energy, in eV, with the defect in charge +1", "methods_and_checks": ["XPS binding energies by ΔSCF in VASP 6.6.1, with plane waves to 420 eV and PAW potentials, in the screened hybrid HSE06, the meta-GGA r²SCAN and the GGA PBEsol, each self-consistent. A binding energy is the total energy with one core electron taken from one atom, less the ground state's, with the atoms held. The valence electrons relax about the hole. The hole is spherical and has no spin, and the other core electrons are frozen, so there are no multiplets, spin–orbit splittings, satellites or widths. The structures were relaxed beforehand in our DFT code's HSE06 with D3(BJ). The runs have the one k-point (¼, ¼, ¼). The electron leaves the cell, and the hole's periodic images are removed by this study's own solution of Komsa and Pasquarello's model, with the layers' calculated optical permittivities. That leaves a lone hole at its nearest interface, with the thick layer on each side going on for ever, and with any layer of under 8.5 Å between them as it is. No layer has free carriers. That model has 0.9 Å of vacuum on each side of the monolayer, which best fitted the calculated potential about holes in such stacks. The defect has the lowest form that a search found near its site, from starts that were built by rule or proposed by learned potentials. It's named as it was built, and its bonds show what it became. Only a few of the added and near atoms have a hole. Most near ones were picked for a bond to an added atom or for the largest change of their potential in our DFT code, so they aren't typical. Each charge has the spin that a search for lower electronic states found in our DFT code, and keeps it with the hole. Of the charges that stayed at the defect, those given are up to three that HSE06 has lowest as the Fermi level crosses the gap of monolayer WSe₂, with the one at its top, and the neutral one of a bare O vacancy. None under −4 was tried, and those over +4 only for some impurities and added protons. The defect's own images are removed by that model too, with static permittivities, and its cell is lined up with the clean stack at the far atoms. Each binding energy is calculated as a difference from the same line in a gas, and put on an absolute scale by the measured O 1s at 539.9 eV in H₂O (as given in Huang, J. Chem. Theory Comput., 20, 7990, 2024). A shift uses no measured value. The valence edge of monolayer WSe₂ is the lone sheet's, at the layer's middle in the clean stack, in each functional's own bands, and a crystal's includes spin–orbit coupling. Its distance from this cell's last filled level is our DFT code's, with r²SCAN's for PBEsol. A measurement from the Fermi level is higher by that level's height over the edge. Against measurements, this study's HSE06 values (r²SCAN's at metals) were off on average by 0.32 eV (28.4%) in 55 shifts of atoms at interfaces or defects (with the right sign in 50 of the 51 of 0.3 eV or more), 0.33 eV (12.1%) in 16 shifts between layers (with the right sign in 16 of the 16 of 0.3 eV or more) and 0.42 eV (42% of a typical shift of 1 eV) in 38 lines counted from another element's or from a metal's Fermi level. Our marks are 25% with nine right signs in ten for each of the first two groups, and 0.5 eV for the third. By those, the first misses. Without GeO₂'s values, whose miss led us to change Ge's PAW file, the first group was 0.29 eV (26.6%) off, and the first misses. 49 more measured values have no calculated one. A measured peak's assignment to a bonding is itself often inferred, and some were measured on another shell, as Ga's and Ge's 3d. Of the shifts in the first two groups, O's 12 were 0.50 eV (32.1%) off. As a test of the frozen core, HSE06's shifts between gas molecules were set against all-electron ΔSCF in PySCF: O 1s was, on average over 15 shifts, 0.02 eV (1%) off. Each value is one atom's, in one small model, and atoms of one bonding differ by a few tenths of an eV in a glass. The core is frozen but for the hole."], "members": [{"member": "a vacancy of O, with F (built at O132), 0.5 Å into the amorphous HfO₂ from interface 1: O197, 3.4 Å from the defect's centre, with bonds to two Hf", "note": "With the defect in charge +1, the vacancy has moved or spread from the site that is named; O197 lies 1.6 Å from its own site in the clean stack; F211 lies 1.6 Å from the site of O132, on which it was put; 16 bonds beyond the defect's own atoms have formed or broken, so the changes include a rearrangement of the stack.", "HSE06": -0.86, "r²SCAN": -0.81, "PBEsol": -0.79}, {"member": "a vacancy of O, with H (built at O132), 1.9 Å into the amorphous HfO₂ from interface 1: O107, 3.3 Å from the defect's centre, with bonds to two Hf", "HSE06": 0.16, "r²SCAN": 0.14, "PBEsol": 0.12}], "agreement": {"margin": 0.1, "all methods": {"on_each_member's_sign": {"agree": 2, "disagree": 0}, "on_each_pair's_order": {"agree": 1, "disagree": 0}}, "r²SCAN against HSE06": {"on_each_member's_sign": {"agree": 2, "disagree": 0}, "on_each_pair's_order": {"agree": 1, "disagree": 0}, "mean_difference": 0.015, "mean_absolute_difference_as_percent_of_the_mean_size": 6.9, "mean_absolute_difference_in_changes_between_members_as_percent_of_their_mean_size": 6.9}, "PBEsol against HSE06": {"on_each_member's_sign": {"agree": 2, "disagree": 0}, "on_each_pair's_order": {"agree": 1, "disagree": 0}, "mean_difference": 0.015, "mean_absolute_difference_as_percent_of_the_mean_size": 10.8, "mean_absolute_difference_in_changes_between_members_as_percent_of_their_mean_size": 10.8}}}]}